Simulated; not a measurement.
{"formula": "La2AgAu", "space_group": "Pm", "property": "relaxed structure and formation energy", "method": {"name": "r²SCAN", "program": "our DFT code", "known_error": "On alloys and other crystals with few anions or none in our tests, it missed measured formation enthalpies by 0.05 eV per atom and volumes by 1.5% on average. Its competing phases and elements may have used any of our builds. Put on one zero, their energies agreed within 0.13 meV per atom in nine of ten, but about one magnetic run in fifty ended in another state."}, "notes": ["The values with spin–orbit coupling rest on a further run, with no atom moved. All the others leave it out. In our tests on six compounds, our DFT code and VASP differed by 0.01 eV per atom on average in the coupling's effect on the formation energy.", "The hull is built from a list of measured and predicted phases of these elements, in the same method. Most of those were relaxed by a learned potential and then loosely by DFT, which in a few left the potential's cell as it was.", "In our tests the cohesive energies of 22 transition metals missed by 0.4 eV per atom on average, and a compound carries its elements' errors in proportion.", "The states at the Fermi level are averaged over about 0.1 eV.", "A label such as La1 counts that element's sites, in the structure's order.", "The crystal's structure is within 0.1 Å of space group Amm2.", "The formation energy is relative to double hcp La, fcc Ag and fcc Au."], "structure": {"cell": {"a": 4.003, "b": 4.86, "c": 6.109, "beta": 108.49}, "sites": [["La", "1a", 0, 0, 0], ["La", "1b", 0.266, 0.5, 0.544], ["Ag", "1a", 0.7126, 0, 0.4343], ["Au", "1b", 0.5517, 0.5, 0.1073]], "relaxed_in": "r²SCAN", "before_relaxation": {"source": "a calculated one from the Alexandria database", "space_group": "Pm", "cell": {"a": 3.989, "b": 4.919, "c": 5.99, "beta": 105.43}, "sites": [["La", "1a", 0, 0, 0], ["La", "1b", 0.2378, 0.5, 0.5489], ["Ag", "1a", 0.6884, 0, 0.4388], ["Au", "1b", 0.5451, 0.5, 0.1088]]}}, "values": {"formation_energy_eV_per_atom": -0.579, "energy_above_hull_meV_per_atom": 6, "cohesive_energy_eV_per_atom": 4.12, "band_gap_eV": 0.0, "states_at_fermi_level_per_eV_per_atom": 0.65, "unenhanced_sommerfeld_coefficient_mJ_per_K2_per_mol_of_atoms": 1.54, "density_g_per_cm3": 8.59, "volume_Å3_per_atom": 28.17, "magnetic_order": "none", "formation_energy_with_spin_orbit_eV_per_atom": -0.595, "band_gap_with_spin_orbit_eV": 0.0, "states_at_fermi_level_with_spin_orbit_per_eV_per_atom": 0.67, "dimensions_of_bonding": 3, "is_polar": true, "nearest_neighbours_Å": {"Ag–Au": 3.08, "La–Ag": 3.21, "La–Au": 3.21}, "neighbours": {"La1": "4 Au at 3.21 Å, 3 Ag (1 at 3.21, 1 at 3.22 and 1 at 3.28 Å) and 8 La at 3.98 to 4.14 Å", "La2": "4 Ag at 3.21 Å, 3 Au (1 at 3.22, 1 at 3.23 and 1 at 3.26 Å) and 8 La at 3.98 to 4.14 Å", "Ag": "2 Au at 3.08 Å and 7 La (5 at 3.21, 1 at 3.22 and 1 at 3.28 Å)", "Au": "2 Ag at 3.08 Å and 7 La at 3.21 to 3.26 Å"}, "lowest_mixture_of_other_formulas": [{"formula": "La4Ag3Au", "space_group": "Pm", "share_of_atoms": 0.667, "formation_energy_eV_per_atom": -0.427, "structure_is_from": "OQMD"}, {"formula": "LaAu", "space_group": "Cmcm", "share_of_atoms": 0.333, "formation_energy_eV_per_atom": -0.9, "structure_is_from": "the Materials Project"}], "energy_above_that_mixture_meV_per_atom": 6}, "notes_on_the_results": {"notes": ["DFT reaches this structure both by itself and after a learned potential has taken the relaxation's first steps. No distortion of lower symmetry was looked for, except any that an order of spins or orbitals brings, so the crystal may be unstable against one.", "Another structure of this formula, one from OQMD in space group P2_1/m, lies 6 meV per atom below the crystal. That structure has a formation energy of −0.585 eV per atom and 28.2 Å³ per atom, and is listed with 8 atoms in its primitive cell. On its own mesh of k-points, that structure's gap is zero in r²SCAN.", "No lower state came from starting with parallel or opposed spins."]}, "run_times": {"relaxation_and_ground_state": ["The learned potential PET-MAD, first guess at the structure, which DFT may not use (4 atoms): 13 s on 4 vCPUs (AMD EPYC).", "Our DFT code, r²SCAN single point, 13 runs: from 15 s (4 atoms, 270 k-points, light settings) to 1.9 min (8 atoms, 150 k-points, spin-polarised, light settings) on 4 vCPUs (Intel Xeon), summing to 11 min.", "Our DFT code, r²SCAN relaxation, 2 runs (4 atoms): 16 s (150 k-points, 3 steps) and 44 s (320 k-points, 7 steps) on 4 vCPUs (Intel Xeon).", "Our DFT code, r²SCAN relaxation (4 atoms, 1,836 k-points, 8 steps): 74 s on 16 vCPUs (Intel Xeon).", "Our DFT code, r²SCAN single point with band energies (4 atoms, 384 k-points, bands at 544 k-points): 27 s on 16 vCPUs (Intel Xeon).", "Our DFT code, r²SCAN single point with density of states (4 atoms, 1,296 k-points): 22 s on 16 vCPUs (Intel Xeon).", "Our DFT code, r²SCAN+SOC single point with density of states (4 atoms, 1,296 k-points): 88 s on 16 vCPUs (Intel Xeon).", "Together these used 1.8 vCPU-hours."]}}